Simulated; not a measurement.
{"material": "amorphous SiO₂/largely crystalline HfO₂ with an oxide layer of Rb", "family": "dipole layers between amorphous silica and largely crystalline hafnia", "design": {"dopant": "Rb", "codopant": null, "share": 50}, "added_cations_1e14_per_cm2": {"Rb": 7.26}, "method": "Learned potentials made this structure. NEP89 quenched the two films, and PET-MAD relaxed them, and then, with every mass set to 25 u, melted the middle of the stack at 5000 K, held it at 3200 K for 4.5 ps, cooled it to 1400 K in 9 ps and then to 100 K, and relaxed it. r²SCAN at 500 eV (PAW, Γ point, dipole correction) then relaxed it for up to 12 steps, towards 0.12 eV/Å. Atoms tagged 0 stayed where the potentials put them, and those tagged 2 moved as one body. The undoped stacks' and crystalline oxides' values were calculated beforehand in the DFT code, with the same PAW files. A threshold shift is the vacuum step of a blank, which is the same stack with a layer of HfO₂, less this stack's.", "check_against_measurements": "This method missed its check: for six elements, differences between mean shifts were 0.32 V off, where 0.25 was allowed and predicting no change gives 0.44. That supports a large change's direction, and not its size. The other quantities are unchecked. No measured shift was compared for Rb.", "limits": "There is no silicon channel, gate metal or fixed charge, and the layer was put at the interface by hand. The potentials have no explicit long-range electrostatics. PET-MAD's energies favour large dipoles more than r²SCAN's do, so it probably exaggerates differences between layers. The slab's free faces can set its gap. The melt's height is fixed by an assumed volume for each oxide, which the added thickness mostly repeats.", "note": "This is one small glass. Its step scatters from glass to glass by 0.6 to 1.2 V, depending on the layer, so only the mean of many is a prediction. A state's shares are as the DFT code divides it among the atoms, and another division would give other shares.", "zero_of_the_shifts": "The blank only adds HfO₂ to HfO₂, which should shift nothing, yet its vacuum step lies 0.26 ± 0.05 V from that of the stack with no layer, for an unknown cause. So the zero of these shifts is unsure by about that much, and those from the blank were mostly more negative than the measured ones.", "threshold_shift_of_all_cells_V": {"mean": -2.166, "standard_error": 0.126, "cells": 112, "mean_from_the_stack_with_no_layer": -1.906}, "left_out_of_the_mean_because": "the gap was under 0.2 eV", "r2SCAN": {"vacuum_step_hafnia_less_silica_eV": 0.749, "slab_gap_eV": 0.015, "highest_filled_state_shares": {"O": 0.43, "Si": 0.51, "Hf": 0.01, "Rb": 0.05}, "lowest_empty_state_shares": {"O": 0.87, "Si": 0.08, "Hf": 0.03, "Rb": 0.02}, "threshold_shift_V": -2.645, "largest_force_left_eV_per_angstrom": 0.101, "dopants": {"Rb": {"effective_coordination_number": 4.51, "oxygen_bond_angstrom": 2.86, "share_of_its_oxygens_on_Si": 0.52, "share_of_its_oxygens_on_Hf": 0.48}}, "Si_O_Si_bridges": 46, "oxygens_on_one_Si": 3, "O_O_bonds": 0}, "structure_from_the_learned_potentials": {"cell_angstrom": [10.5, 10.5, 30.0], "elements": "O O O O Si Si O Si Si Si Si O O Si O O O O Si O O O Si O O O Si Si O Si Si Si Si O O O O Si O O O Si O Si O O O O Si O O O O O O Si Si O Si O O O O O Si O O O O Si O O Hf O O O O O O O O O O O O O O Hf O Hf O Hf O O Hf O O O O O Hf Hf O Hf O O O O O Hf O Hf Hf Hf O Hf O Hf O Hf O O O O O O Hf Hf Hf O Hf O O O Hf Hf Hf O O O O Hf Hf O O Rb Rb Rb Rb O O Rb Rb Rb O Rb", "tags": "111001101011111101001001001001000101011101111011100000110100111010100101112111121122211222112212121121212222222112221212121211122212112121121112111111111111", "positions_angstrom": [[8.11, 3.545, 10.619], [0.503, 6.879, 13.736], [10.063, 3.445, 12.453], [1.158, 9.436, 7.537], [10.282, 9.322, 8.343], [6.922, 6.122, 12.762], [4.44, 8.313, 12.992], [3.871, 9.848, 6.851], [1.214, 4.692, 10.171], [7.702, 5.45, 6.803], [4.419, 0.001, 9.544], [6.01, 10.164, 9.355], [2.021, 8.246, 11.993], [7.954, 8.95, 12.728], [3.001, 6.067, 13.116], [10.263, 4.522, 9.493], [6.388, 6.367, 6.604], [0.327, 1.049, 11.506], [8.786, 3.986, 9.196], [4.925, 8.612, 6.681], [7.731, 7.449, 13.292], [4.45, 1.598, 9.173], [5.206, 7.167, 7.364], [8.467, 0.469, 10.442], [5.641, 7.363, 8.929], [8.546, 9.056, 5.763], [4.211, 6.894, 13.869], [4.771, 2.083, 7.66], [7.656, 3.997, 6.068], [0.882, 2.475, 12.173], [1.164, 9.407, 5.925], [3.706, 4.853, 8.26], [9.131, 0.048, 6.166], [4.79, 4.951, 9.513], [3.899, 6.18, 7.324], [5.571, 5.958, 13.635], [9.299, 10.493, 7.796], [8.464, 3.483, 12.221], [7.121, 8.952, 11.333], [3.985, 7.171, 10.727], [9.624, 7.906, 7.883], [9.851, 10.354, 11.071], [7.358, 10.138, 13.688], [6.652, 1.108, 13.233], [6.17, 0.884, 11.652], [0.422, 7.996, 5.517], [3.844, 9.927, 10.952], [6.451, 6.168, 11.203], [5.268, 6.394, 10.139], [3.931, 3.467, 7.428], [6.352, 2.299, 7.527], [4.395, 0.877, 6.616], [0.125, 0.099, 5.46], [2.744, 9.601, 5.667], [5.495, 1.604, 14.144], [3.577, 8.455, 11.614], [9.46, 7.758, 6.247], [1.657, 3.289, 10.917], [7.792, 2.586, 6.874], [8.871, 6.288, 6.027], [7.858, 4.82, 12.937], [7.88, 2.198, 13.012], [9.48, 9.411, 12.363], [8.246, 1.367, 5.884], [6.962, 10.406, 10.626], [8.867, 2.793, 8.085], [1.163, 5.874, 11.245], [2.251, 5.004, 8.958], [7.91, 5.144, 8.408], [1.538, 6.726, 12.591], [3.472, 9.816, 8.439], [0.022, 9.438, 9.923], [1.866, 2.607, 18.847], [3.147, 7.711, 18.896], [1.496, 9.544, 24.537], [0.403, 9.525, 20.486], [8.424, 9.558, 20.926], [8.429, 0.796, 18.888], [0.638, 4.519, 18.763], [6.738, 6.046, 24.54], [3.186, 9.545, 20.831], [0.406, 2.613, 20.491], [1.81, 7.794, 22.721], [9.553, 9.549, 24.488], [9.55, 6.053, 24.495], [5.715, 2.498, 20.783], [8.419, 2.539, 20.918], [5.591, 0.796, 24.109], [4.34, 4.304, 22.527], [8.182, 6.05, 23.018], [5.9, 4.052, 18.796], [4.544, 7.835, 20.339], [4.34, 0.797, 22.522], [7.066, 4.298, 22.724], [7.149, 6.066, 18.927], [7.065, 0.798, 22.724], [3.198, 6.05, 20.945], [4.296, 6.056, 24.486], [8.429, 6.044, 20.813], [3.172, 4.41, 18.903], [5.594, 4.298, 24.112], [4.472, 0.798, 20.404], [7.064, 7.798, 22.727], [4.558, 4.256, 20.367], [1.813, 0.796, 22.72], [9.592, 0.798, 22.534], [9.552, 2.548, 24.489], [6.739, 9.548, 24.54], [1.811, 4.3, 22.715], [2.928, 9.546, 23.004], [4.297, 9.549, 24.477], [9.884, 0.818, 20.355], [1.86, 9.559, 18.873], [0.348, 0.796, 24.115], [9.592, 4.3, 22.535], [5.59, 7.797, 24.113], [3.168, 0.813, 18.892], [0.348, 4.297, 24.116], [8.389, 7.897, 18.9], [0.346, 7.795, 24.119], [1.87, 2.595, 16.933], [1.494, 6.043, 24.538], [3.992, 7.214, 15.371], [1.495, 2.55, 24.532], [8.408, 4.193, 18.886], [3.195, 2.562, 20.835], [7.12, 2.512, 19.363], [2.931, 6.048, 23.007], [8.18, 9.548, 23.016], [4.298, 2.549, 24.476], [9.801, 4.331, 20.366], [6.739, 2.548, 24.536], [5.705, 9.582, 20.778], [5.913, 8.033, 18.775], [8.182, 2.548, 23.015], [9.8, 7.784, 20.365], [2.93, 2.549, 23.002], [5.629, 6.05, 20.376], [5.94, 0.791, 18.826], [9.593, 7.795, 22.534], [0.459, 6.051, 20.834], [1.873, 6.057, 19.414], [7.129, 9.585, 19.382], [4.34, 7.796, 22.524], [7.093, 5.963, 17.027], [10.23, 0.901, 16.418], [6.404, 8.271, 16.071], [1.478, 7.034, 16.238], [4.645, 4.622, 16.468], [0.651, 7.624, 18.811], [0.663, 0.832, 18.791], [4.341, 3.331, 12.104], [9.382, 4.749, 16.286], [1.94, 9.927, 14.255], [1.796, 9.602, 16.937], [4.12, 0.903, 16.463]]}, "structure_after_r2SCAN": {"cell_angstrom": [10.5, 10.5, 30.0], "elements": "O O O O Si Si O Si Si Si Si O O Si O O O O Si O O O Si O O O Si Si O Si Si Si Si O O O O Si O O O Si O Si O O O O Si O O O O O O Si Si O Si O O O O O Si O O O O Si O O Hf O O O O O O O O O O O O O O Hf O Hf O Hf O O Hf O O O O O Hf Hf O Hf O O O O O Hf O Hf Hf Hf O Hf O Hf O Hf O O O O O O Hf Hf Hf O Hf O O O Hf Hf Hf O O O O Hf Hf O O Rb Rb Rb Rb O O Rb Rb Rb O Rb", "tags": "111001101011111101001001001001000101011101111011100000110100111010100101112111121122211222112212121121212222222112221212121211122212112121121112111111111111", "positions_angstrom": [[8.104, 3.537, 10.611], [0.548, 6.97, 13.786], [10.053, 3.45, 12.415], [1.158, 9.436, 7.537], [10.282, 9.322, 8.343], [6.91, 6.111, 12.774], [4.419, 8.326, 13.033], [3.871, 9.848, 6.851], [1.21, 4.705, 10.174], [7.702, 5.45, 6.803], [4.408, 0.002, 9.554], [5.998, 10.164, 9.383], [2.019, 8.247, 11.985], [7.952, 8.932, 12.745], [3.004, 6.076, 13.118], [10.259, 4.543, 9.484], [6.388, 6.367, 6.604], [0.306, 1.05, 11.493], [8.786, 3.986, 9.196], [4.925, 8.612, 6.681], [7.749, 7.423, 13.294], [4.45, 1.598, 9.173], [5.206, 7.167, 7.364], [8.44, 0.45, 10.446], [5.641, 7.363, 8.929], [8.546, 9.056, 5.763], [4.196, 6.903, 13.899], [4.771, 2.083, 7.66], [7.656, 3.997, 6.068], [0.862, 2.481, 12.128], [1.164, 9.407, 5.925], [3.706, 4.853, 8.26], [9.131, 0.048, 6.166], [4.788, 4.961, 9.512], [3.899, 6.18, 7.324], [5.562, 5.972, 13.655], [9.299, 10.493, 7.796], [8.451, 3.463, 12.22], [7.102, 8.944, 11.362], [3.999, 7.187, 10.746], [9.624, 7.906, 7.883], [9.829, 10.35, 11.068], [7.371, 10.114, 13.721], [6.669, 1.089, 13.285], [6.153, 0.867, 11.712], [0.422, 7.996, 5.517], [3.833, 9.932, 10.962], [6.445, 6.167, 11.213], [5.266, 6.402, 10.146], [3.931, 3.467, 7.428], [6.352, 2.299, 7.527], [4.395, 0.877, 6.616], [0.125, 0.099, 5.46], [2.744, 9.601, 5.667], [5.558, 1.601, 14.244], [3.58, 8.464, 11.641], [9.46, 7.758, 6.247], [1.645, 3.287, 10.887], [7.792, 2.586, 6.874], [8.871, 6.288, 6.027], [7.817, 4.786, 12.934], [7.905, 2.161, 13.005], [9.474, 9.403, 12.361], [8.246, 1.367, 5.884], [6.933, 10.4, 10.666], [8.867, 2.793, 8.085], [1.15, 5.87, 11.273], [2.251, 5.004, 8.958], [7.91, 5.144, 8.408], [1.544, 6.743, 12.61], [3.472, 9.816, 8.439], [0.012, 9.438, 9.923], [1.784, 2.733, 19.199], [3.049, 7.859, 19.062], [1.394, 9.696, 24.726], [0.319, 9.662, 20.68], [8.338, 9.71, 21.088], [8.34, 0.945, 19.066], [0.558, 4.63, 18.951], [6.636, 6.197, 24.728], [3.08, 9.696, 20.969], [0.326, 2.755, 20.719], [1.708, 7.945, 22.909], [9.452, 9.7, 24.676], [9.448, 6.205, 24.683], [5.61, 2.655, 20.949], [8.334, 2.679, 21.088], [5.489, 0.948, 24.297], [4.239, 4.455, 22.716], [8.081, 6.201, 23.206], [5.825, 4.242, 18.996], [4.448, 7.982, 20.533], [4.238, 0.948, 22.711], [6.964, 4.45, 22.913], [7.062, 6.198, 19.186], [6.963, 0.949, 22.912], [3.11, 6.208, 21.108], [4.194, 6.208, 24.674], [8.332, 6.187, 20.96], [3.085, 4.558, 19.083], [5.492, 4.449, 24.3], [4.391, 0.945, 20.587], [6.962, 7.95, 22.915], [4.468, 4.424, 20.567], [1.712, 0.948, 22.909], [9.491, 0.949, 22.722], [9.45, 2.699, 24.677], [6.637, 9.7, 24.728], [1.709, 4.452, 22.903], [2.826, 9.697, 23.192], [4.195, 9.7, 24.666], [9.76, 0.956, 20.572], [1.764, 9.696, 19.155], [0.246, 0.947, 24.304], [9.49, 4.452, 22.724], [5.488, 7.949, 24.301], [3.078, 0.961, 19.067], [0.247, 4.448, 24.304], [8.294, 8.04, 19.08], [0.244, 7.946, 24.307], [1.78, 2.734, 17.189], [1.393, 6.194, 24.727], [3.963, 7.195, 15.408], [1.393, 2.701, 24.72], [8.328, 4.321, 19.076], [3.09, 2.715, 20.984], [7.022, 2.658, 19.552], [2.829, 6.199, 23.195], [8.079, 9.699, 23.205], [4.196, 2.7, 24.665], [9.7, 4.47, 20.578], [6.637, 2.699, 24.724], [5.605, 9.73, 20.945], [5.813, 8.165, 18.942], [8.081, 2.699, 23.203], [9.698, 7.928, 20.561], [2.828, 2.701, 23.19], [5.547, 6.21, 20.594], [5.841, 0.944, 18.993], [9.491, 7.946, 22.722], [0.36, 6.192, 21.0], [1.775, 6.197, 19.6], [7.021, 9.735, 19.563], [4.238, 7.948, 22.713], [7.067, 6.068, 17.233], [10.044, 1.028, 16.71], [6.33, 8.327, 16.207], [1.48, 7.156, 16.398], [4.585, 4.703, 16.665], [0.554, 7.772, 18.974], [0.578, 0.979, 19.023], [4.322, 3.328, 12.246], [9.4, 4.84, 16.598], [1.597, 9.816, 14.282], [1.678, 9.764, 17.137], [3.977, 0.956, 16.593]]}, "run_times": ["melt and quench of 2 cells with the learned potential PET-MAD, 64 runs (156 atoms): 2,021 to 5,232 s each on 4 vCPUs (AMD EPYC, Intel Xeon).", "r²SCAN relaxation, 121 runs (156 atoms): 140 to 1,164 s each on 16 vCPUs (AMD EPYC, Intel Xeon).", "HSE06 single point, 4 runs (156 atoms): 389 to 1,005 s each on 16 vCPUs (AMD EPYC, Intel Xeon)."]}